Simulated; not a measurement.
{"material": "Mo3Ge", "space_group": "Pm-3n (223)", "method": "Plane-wave PAW DFT in our DFT code, on a perfect, fully ordered crystal, which may really be disordered, or stable only at another pressure or temperature. The main method, r²SCAN, relaxed it at 0 K within its space group, and searched its primitive cell for a lower electronic or magnetic state. Its Fermi surface is in r²SCAN, PBEsol, LAK (the meta-GGA of Lebeda, Aschebrock and Kümmel), HSE06 and r²SCAN with spin–orbit coupling, all from that structure and any moments, with no further search. Spin–orbit coupling is left out unless it's named. The interpolated bands were cut into sheets at a row of energies, for a thermal mean at 295 K, and Chambers's formula was summed over the electrons' semiclassical orbits on them, without magnetic breakdown. Except in any section on phonons, the scattering isn't calculated. Every state is assumed to have either the same mean free path λ or the same relaxation time, whose size then cancels from the weak-field Hall coefficient. In r²SCAN, PBEsol, LAK, HSE06 and r²SCAN with spin–orbit coupling the sheets are the program's coarser ones, since the run with the usual ones failed. The Hall tensors for assumed scattering in r²SCAN, PBEsol, LAK, HSE06 and r²SCAN with spin–orbit coupling, at 295 K, and any bands' parts of them, come instead from further runs, in which our own code summed the weak-field limit of Chambers's formula over the sheets' triangles, with no orbits. Those sheets were cut at the usual accuracy, though in r²SCAN, PBEsol, LAK, HSE06 and r²SCAN with spin–orbit coupling without the program's optional refinement.", "definitions": "The Hall tensor R is that of E = (R B) × J, and is negative for electrons. Its mean is a third of its trace. The Hall density is 1/|eR|, from that mean, and counts the carriers only for a single round pocket. ρλ is the resistivity times an equal path, and its mean is that of the mean conductivity. The Hall mobility is the size of the mean R over the mean resistivity, so in an anisotropic metal it mixes directions. It's left out where the anisotropy is extreme, or puts it above the mobility for every choice of axes. The ballistic conductance is per area of the named plane. x lies along a, y in the plane of a and b, and z at right angles to both.", "tests": "Our tests, as shares of a Hall tensor's largest component (or of 0.5e-10 m³/C, if that is more), for assumed scattering: in the main method, finer meshes and sheets moved about 4,000 metals' tensors at 0 K by a median 0.3%, about one in 100 by over 10%, and the worst by 56%. Our own sum over the triangles stands in for the orbits where the usual sheets failed, where ρλ differs over tenfold between directions, or where the tensors at 0 and 295 K lie very far apart. In PBEsol, VASP with BoltzTraP2 repeated 131 cells of up to 8 atoms within a median 2.5% for equal paths and 5% for equal times, though a tenth were over about 20% off, and the worst 73%. The finer settings moved the mean transverse magnetoresistance at 100 T nm by a median 0.3% of itself and up to 20%, where it's over 0.001%. HSE06's k-mesh is twice as coarse as the others', and neither it nor the phonons' meshes were tested.", "lab_check": "Our Hall coefficients missed their lab check, which was fixed beforehand for equal paths. In 15 nonmagnetic compounds at room temperature, two of them silicides and none an aluminide, the main method's differed from the measured ones by a median 59%, with one sign wrong, and 5 of 14 elements' signs were wrong too. For equal times the compounds' differed by 57%, with no sign wrong. With the phonons' own scattering they differed by 39%, with no sign wrong, in the 14 that gave a value. Most of the measurements are of films or were read off figures, and three doubtful ones were left out. Other studies of three of our worst misses, which we looked for only afterwards, differ from those used by up to tenfold and lie nearer to ours, so these figures may overstate our errors up to twofold.", "series": ["The Ge–Mo system: Hall coefficients", "Crystals in Pm-3n with 6 Mo and 2 X in the primitive cell: Hall coefficients"], "doubts": ["Some of these results are doubtful; see the notes after them."], "with_the_phonons'_scattering": {"method": "The linearised Boltzmann equation was solved at 295 K, at each functional's own 0 K lattice and without spin–orbit coupling, with harmonic phonons and their couplings from density-functional perturbation theory. It leaves out thermal expansion, anharmonicity, defects and all other scattering. The mean free path is ρλ over the resistivity, averaged over three axes.", "by_method": {"r²SCAN": {"Hall_coefficient_1e-10_m3_C": 0.54, "resistivity_uohm_cm": 15.2, "mean_free_path_nm": 6.2, "Hall_mobility_cm2_V_s": 3.6, "cell_lengths_A": [4.934, 4.934, 4.934]}}, "the_resistivity's_lab_check": "This method missed its lab check. At room temperature the main method differed from the measured phonon-limited resistivities of 10 compounds by a factor of 1.6 on average (7 too low). Studies of one compound can differ by 70%. It differed from 16 less certain values, most of which include defects' resistance, by a factor of 1.9 on average (15 too low)."}, "Hall_coefficient_at_295_K_for_assumed_scattering_1e-10_m3_C": {"r²SCAN": {"equal_mean_free_paths": -0.496, "equal_relaxation_times": 0.236}, "PBEsol": {"equal_mean_free_paths": -0.561, "equal_relaxation_times": 0.24}, "LAK": {"equal_mean_free_paths": -0.419, "equal_relaxation_times": 0.302}, "HSE06": {"equal_mean_free_paths": -0.314, "equal_relaxation_times": 0.615}, "r²SCAN with spin–orbit coupling": {"equal_mean_free_paths": -0.393, "equal_relaxation_times": 0.572}}, "its_mean_for_equal_paths": {"sign": "All 5 methods with a value have it negative, though they share that assumption.", "range_across_methods_1e-10_m3_C": 0.247, "as_percent_of_their_mean_size": 57.0, "equal_times_give_the_opposite_sign_in": ["r²SCAN", "PBEsol", "LAK", "HSE06", "r²SCAN with spin–orbit coupling"]}, "by_band_in_r²SCAN_for_equal_paths": {"about": "The bands near the Fermi level, upwards in energy, but for those with next to no part. Two that a screw axis sticks together on a face of the zone count as one.", "bands": [{"percent_of_the_conductivity": 17.8, "part_of_the_mean_Hall_coefficient_1e-10_m3_C": 0.97}, {"percent_of_the_conductivity": 25.1, "part_of_the_mean_Hall_coefficient_1e-10_m3_C": 0.097}, {"percent_of_the_conductivity": 26.4, "part_of_the_mean_Hall_coefficient_1e-10_m3_C": -0.07}, {"percent_of_the_conductivity": 23.9, "part_of_the_mean_Hall_coefficient_1e-10_m3_C": -0.629}, {"percent_of_the_conductivity": 6.0, "part_of_the_mean_Hall_coefficient_1e-10_m3_C": -0.596}, {"percent_of_the_conductivity": 0.8, "part_of_the_mean_Hall_coefficient_1e-10_m3_C": -0.269}]}, "magnetoresistance": {"about": "The rise of the resistivity in a field, in % and to no finer than 0.001, for equal paths. It depends only on the field times the path. A mean is over fields and currents along x, y and z. These values have no lab check.", "transverse_mean": {"r²SCAN": {"100 T nm": 2.2, "1000 T nm": 38.0}, "PBEsol": {"100 T nm": 2.1, "1000 T nm": 38.0}, "LAK": {"100 T nm": 2.1, "1000 T nm": 37.0}, "HSE06": {"100 T nm": 2.0, "1000 T nm": 36.0}, "r²SCAN with spin–orbit coupling": {"100 T nm": 2.0, "1000 T nm": 37.0}}, "longitudinal_mean": {"r²SCAN": {"100 T nm": 0.33, "1000 T nm": 3.2}, "PBEsol": {"100 T nm": 0.34, "1000 T nm": 3.4}, "LAK": {"100 T nm": 0.31, "1000 T nm": 3.1}, "HSE06": {"100 T nm": 0.31, "1000 T nm": 3.3}, "r²SCAN with spin–orbit coupling": {"100 T nm": 0.23, "1000 T nm": 2.7}}}, "Fermi_surface": {"r²SCAN": {"rho_lambda_1e-16_ohm_m2": 9.42, "mean_speed_1e5_m_s": 6.46, "ballistic_conductance_1e15_S_m2": {"(001)": 0.82, "(110)": 0.783, "(111)": 0.784}}, "PBEsol": {"rho_lambda_1e-16_ohm_m2": 9.51, "mean_speed_1e5_m_s": 6.12, "ballistic_conductance_1e15_S_m2": {"(001)": 0.808, "(110)": 0.775, "(111)": 0.776}}, "LAK": {"rho_lambda_1e-16_ohm_m2": 9.36, "mean_speed_1e5_m_s": 6.61, "ballistic_conductance_1e15_S_m2": {"(001)": 0.827, "(110)": 0.788, "(111)": 0.789}}, "HSE06": {"rho_lambda_1e-16_ohm_m2": 9.43, "mean_speed_1e5_m_s": 7.47, "ballistic_conductance_1e15_S_m2": {"(001)": 0.818, "(110)": 0.783, "(111)": 0.785}}, "r²SCAN with spin–orbit coupling": {"rho_lambda_1e-16_ohm_m2": 9.56, "mean_speed_1e5_m_s": 6.37, "ballistic_conductance_1e15_S_m2": {"(001)": 0.814, "(110)": 0.77, "(111)": 0.77}}}, "at_0_K": {"Hall_coefficient_1e-10_m3_C": {"r²SCAN": {"equal_mean_free_paths": -0.471, "equal_relaxation_times": 0.244}}, "largest_change_of_a_component_with_finer_meshes_and_sheets_in_r²SCAN": {"equal_mean_free_paths": {"1e-10_m3_C": 0.001, "percent_of_the_largest_component": 0.3}, "equal_relaxation_times": {"1e-10_m3_C": 0.002, "percent_of_the_largest_component": 0.7}}}, "copper_calculated_likewise": {"Hall_coefficient_at_295_K_1e-10_m3_C": {"with_the_phonons'_scattering": {"r²SCAN": -0.399, "PBEsol": -0.389, "RPBE": -0.477}, "equal_mean_free_paths": {"r²SCAN": -0.357, "PBEsol": -0.358, "LAK": -0.35, "HSE06": -0.375}, "equal_relaxation_times": {"r²SCAN": -0.452, "PBEsol": -0.453, "LAK": -0.444, "HSE06": -0.472}}, "transverse_magnetoresistance_at_100_T_nm_percent": {"r²SCAN": 0.027, "PBEsol": 0.027, "LAK": 0.027, "HSE06": 0.028}}, "structure_in_r²SCAN": {"conventional_cell": {"lengths_A": [4.9336, 4.9336, 4.9336], "angles_deg": [90.0, 90.0, 90.0]}, "primitive_vectors_A": [[4.9336, 0.0, 0.0], [0.0, 4.9336, 0.0], [0.0, 0.0, 4.9336]], "fractional_sites": [["Mo", 0.25, 0.0, 0.5], ["Mo", 0.75, 0.0, 0.5], ["Mo", 0.5, 0.25, 0.0], ["Mo", 0.5, 0.75, 0.0], ["Mo", 0.0, 0.5, 0.25], ["Mo", 0.0, 0.5, 0.75], ["Ge", 0.0, 0.0, 0.0], ["Ge", 0.5, 0.5, 0.5]]}, "notes_on_the_results": {"doubts": ["In HSE06 the program warned of a possible lower state, with a gap or unpaired spins, though true metals can get that warning too. None was searched for.", "The mean Hall coefficient's sign depends on the scattering: r²SCAN's for equal paths is the opposite of that for equal times and the phonons' own scattering in r²SCAN, and so may be wrong.", "In r²SCAN its bands' parts of the mean Hall coefficient for equal paths nearly cancel, so unequal scattering could change even its sign."]}, "run_times": ["r²SCAN relaxation of the crystal, with a search for lower electronic states, in our DFT code (8 atoms): 26 s on 32 vCPUs (AMD EPYC).", "r²SCAN Fermi sheets at 295 K, with their orbits in a magnetic field, in our DFT code, in which at least one calculation stopped for want of memory: 113 s on 16 vCPUs (Intel Xeon).", "r²SCAN Fermi sheets at 295 K, with their orbits in a magnetic field, in our DFT code (8 atoms): 57 s on 16 vCPUs (Intel Xeon).", "r²SCAN Fermi sheets at 0 K, with their orbits in a magnetic field, in our DFT code, 2 runs (8 atoms): 21 to 70 s each on 16 vCPUs (Intel Xeon).", "PBEsol Fermi sheets at 295 K, with their orbits in a magnetic field, in our DFT code, in which at least one calculation stopped for want of memory: 100 s on 16 vCPUs (Intel Xeon).", "PBEsol Fermi sheets at 295 K, with their orbits in a magnetic field, in our DFT code (8 atoms): 25 s on 16 vCPUs (AMD EPYC).", "LAK Fermi sheets at 295 K, with their orbits in a magnetic field, in our DFT code, in which at least one calculation stopped for want of memory: 43 s on 16 vCPUs (Intel Xeon).", "LAK Fermi sheets at 295 K, with their orbits in a magnetic field, in our DFT code (8 atoms): 56 s on 16 vCPUs (Intel Xeon).", "HSE06 Fermi sheets at 295 K, with their orbits in a magnetic field, in our DFT code, in which at least one calculation stopped for want of memory: 74 s on 16 vCPUs (Intel Xeon).", "HSE06 Fermi sheets at 295 K, with their orbits in a magnetic field, in our DFT code (8 atoms): 84 s on 16 vCPUs (Intel Xeon).", "r²SCAN with spin–orbit coupling Fermi sheets at 295 K, with their orbits in a magnetic field, in our DFT code, in which at least one calculation stopped for want of memory: 158 s on 16 vCPUs (Intel Xeon).", "r²SCAN with spin–orbit coupling Fermi sheets at 295 K, with their orbits in a magnetic field, in our DFT code (8 atoms): 34 s on 16 vCPUs (AMD EPYC).", "r²SCAN phonons and their Hall coefficient, in our DFT code (8 atoms): 630 s on 32 vCPUs (AMD EPYC).", "r²SCAN Fermi sheets at 295 K, for the sum over their triangles, in our DFT code (8 atoms): 19 s on 16 vCPUs (AMD EPYC).", "PBEsol Fermi sheets at 295 K, for the sum over their triangles, in our DFT code (8 atoms): 94 s on 16 vCPUs (Intel Xeon).", "LAK Fermi sheets at 295 K, for the sum over their triangles, in our DFT code (8 atoms): 19 s on 16 vCPUs (AMD EPYC).", "HSE06 Fermi sheets at 295 K, for the sum over their triangles, in our DFT code (8 atoms): 46 s on 16 vCPUs (Intel Xeon).", "r²SCAN with spin–orbit coupling Fermi sheets at 295 K, for the sum over their triangles, in our DFT code (8 atoms): 73 s on 16 vCPUs (Intel Xeon)."]}